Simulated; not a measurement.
{"reaction": "[Fe(H₂O)₆]³⁺ + C₄H₅NO₄²⁻ ⇌ [Fe(C₄H₅NO₄)(H₂O)₃]⁺ + 3 H₂O", "what": "Binding of C₄H₅NO₄²⁻, to give Fe(III) with 1 × iminodiacetate, at a net charge of +1", "ligand": {"name": "iminodiacetate", "as_a_neutral_molecule": "C₄H₇NO₄", "SMILES_without_its_movable_protons,_and_with_its_donors_numbered": "[NH:1](CC([O-:4])=[O:5])CC([O-:2])=[O:3]"}, "about": "An equilibrium in water at 25 °C and infinite dilution, of the sort that decides what wet etches, cleans and polishes dissolve and keep in solution. A complex here has one central atom, and is given in its lowest form found, with whatever number of bound waters that has. Ions and ligands are crossed to fill series, so many of these species would really precipitate, polymerise or react further, or form too slowly to be seen, and none of that is considered.", "series": ["Binding of C₄H₅NO₄²⁻, to give M(III) with 1 × iminodiacetate, at a net charge of +1", "Binding of L, with a charge of −2, to give Fe(III) with 1 × L, at a net charge of +1", "Binding of C₄H₅NO₄²⁻, to give Fe(III) with n × iminodiacetate, at a net charge of +3 − 2n"], "method": {"solvent": "There are two models of the water, both inside a continuum. The fuller one gives each solute 12 explicit outer waters, beyond any that are bound to its centre. The other has no outer waters. The continuum has no hydrogen bonds, and hydrates small or highly charged ions too weakly, so without outer waters a reaction that neutralises charge is often too favourable by many powers of ten.", "structures": "The learned potential OrbMol-v2, with a cheap continuum and corrections from DFT, searched the number of bound waters, the donors, the protons' places, the shape and the conformation. The lowest forms were then relaxed in B3LYP-D4 by PySCF, in C-PCM water with SMD's radii, with def2-SVP on H to F, def2-TZVP on heavier atoms (less the main groups' f functions), and diffuse functions on N, chalcogens and halogens. They were ranked by their free energy in ωB97M-V, the main method, less 8 kJ/mol for each bound water, which is our estimate of its gain from outer waters. The lowest was given outer waters, as were any close second and any likely form with one or two more bound waters, which may last only among outer ones. The lowest of those was then taken, by that method and the potential's vibrations, or by DFT's own where those were in doubt. It's used in every method. The model with no outer waters uses the form from which that cluster was begun, which needn't be its own lowest. Except under its clusters, a species is described below as it is with no outer waters.", "outer_waters": "The learned potential searched about 250 arrangements of the outer waters on that form, and B3LYP-D4 relaxed the whole of the likeliest cluster in which the solute keeps its protons and ligands. Its vibrations are from one-sided differences of DFT's forces, less the potential's estimate of their anharmonic error. A solute X has the chemical potential of X(H₂O)₁₂, less that of (H₂O)₁₂ at a twelfth of the liquid's concentration. One minimum so stands for the liquid's many arrangements. Bound waters may come off as it relaxes, which leaves more than 12 outer ones, and those further ones are subtracted at water's own chemical potential. The solute's conformation isn't searched again among the waters, so it may keep an inner hydrogen bond that they would really open. A free ligand, or an ion with only water's ligands, usually has the mean of two or three independent searches. Any CCSD(T) value with outer waters is ωB97M-V's, plus what CCSD(T) changes in the reaction without them, in which each proton is for this counted as H₃O⁺ less H₂O. There is none if a species has another form among the waters.", "free_energies": "All methods share the terms for nuclear motion: a rigid rotor with B3LYP-D4's unscaled harmonic vibrations, from differences of its forces, with Grimme's free-rotor entropy for modes under about 100 cm⁻¹. Small imaginary wavenumbers, which waters' nearly free turns often give, count as real. The terms include the spin's multiplicity and the symmetry number, which for a complex and its clusters is that of its donors on the nearest ideal polyhedron, halved if it's chiral and its ligand isn't. A linear complex has the whole molecule's, if that is larger. Other forms, conformers and orbital degeneracy aren't counted. Solutes are at 1 mol/L, and water is the pure liquid.", "stand_ins": "So it searched again, with a closed-shell element standing in for the centre, for the forms of [Fe(C₄H₅NO₄)(H₂O)₃]⁺. DFT relaxed both results with the real element, and the second was taken if it was clearly lower or a new form.", "further_searches": "DFT also relaxed a form of [Fe(C₄H₅NO₄)(H₂O)₃]⁺ that was taken from a like ion or from a second search, and compared it with outer waters.", "energies": "Final energies are single points by PySCF, in the def2-TZVPD basis with density fitting, in SMD's continuum of water at 25 °C, with SMD18's radii for Br and I and at least 2 Å for each metal. Elements past Kr have def2's scalar-relativistic core potentials, and there is no other relativity, no spin–orbit coupling and no counterpoise correction. The second continuum is C-PCM, with 1.2 times the van der Waals radii (1.32 Å for H, and at least 2.4 Å for metals) and no surface tensions. The values in a vacuum are on the same structures. There most ions with two or more negative charges don't bind their last electrons, which only the basis holds in. Open shells are unrestricted. Several fillings of the centre's open shell were tried where its levels lie close.", "water": "With outer waters, a water molecule's chemical potential is the step from (H₂O)₁₂ to (H₂O)₁₃, by the means of about 16 searches of each. Without them, it's that of one molecule in the continuum, at 55.34 mol/L.", "properties": "Charges, spins and Wiberg's bond orders are of ωB97M-V's orbitals in SMD, in intrinsic atomic orbitals that are built on the free atoms' Hartree–Fock orbitals. The frontier levels are that calculation's too, where the lowest empty one is often a diffuse state, and the dipole is about the centre of mass.", "tests": "Of 464 species that were searched again with twice the starts, 13 came out over 14 kJ/mol lower with outer waters, which is 2.5 powers of ten in a constant, and 13 as much higher. The largest fall was 25 kJ/mol. Of 925 searches of outer waters on ions that had several, 1 ended over 25 kJ/mol above their middle one, or the lower of two. Such a stray is left out, but wouldn't be noticed in a complex with a ligand, which nearly always has only one. In 189 reactions with no outer waters, ωB97M-V/def2-QZVPPD was 2.9 kJ/mol from the main method on average (4.2% of their free energies' mean size). In 189 reactions with no outer waters, ωB97M-V by Psi4 was 0.9 kJ/mol from the main method on average (1.3% of their free energies' mean size).", "runs": "The runs below include those on rival forms, whose warnings needn't apply to the forms that are used."}, "doubts": ["Some of these results are doubtful; see the notes after them."], "results": [{"model": "with 12 outer waters", "equation": "[Fe(H₂O)₆]³⁺ + C₄H₅NO₄²⁻ ⇌ [Fe(C₄H₅NO₄)(H₂O)₃]⁺ + 3 H₂O", "known_error": "Against 553 binding constants that were measured, or follow from measured constants, ωB97M-V's values with 12 outer waters were 2.5 powers of ten off on average (50% of their mean size), with a mean error of +1.8. The other methods' average misses were: PBE0-D3(BJ) 3.3, r²SCAN-D4 2.9, CCSD(T) 2.5 (on 131). Between like-charged cases that differ only in the ion or the ligand, the 2741 changes were off by 67% of their measured mean size, and 92% of the 1754 of a power of ten or more had the right sign. Within one oxidation state, the 2708 changes were off by 67% of their measured mean size, and 92% of the 1736 of a power of ten or more had the right sign. The check of ωB97M-V, whose marks were 2 powers of ten, 50% and 85%, was missed. For the 80 with a ligand that we class, like this one, as binding by three or more donors, the mean error was +6.2, with a standard deviation of 4.0. For the 22 with this case's charges, the mean error was +1.6, with a standard deviation of 1.7. For the 19 with this ion, the mean error was +2.4, with a standard deviation of 4.2. For the 6 with this ligand, the mean error was +4.7, with a standard deviation of 1.7.", "scatter": "Independent searches of one solute's outer waters scatter by about 6 kJ/mol, which here is a standard deviation of about 1.3 in the value.", "log₁₀ K of binding": {"ωB97M-V": 18.5, "PBE0-D3(BJ)": 20.7, "r²SCAN-D4": 20.1}, "agreement": "The 3 methods agree in sign, and span 2.2, or 12% of ωB97M-V's value. They share the structures and the model of the water, whose errors aren't in that spread."}, {"model": "with no outer waters", "equation": "[Fe(H₂O)₆]³⁺ + C₄H₅NO₄²⁻ ⇌ [Fe(C₄H₅NO₄)(H₂O)₃]⁺ + 3 H₂O", "known_error": "Against 553 binding constants that were measured, or follow from measured constants, ωB97M-V's values with no outer waters were 9.3 powers of ten off on average (185% of their mean size), with a mean error of +9.3. The other methods' average misses were: PBE0-D3(BJ) 10.0, r²SCAN-D4 10.1, LC-ωPBE-D3(BJ) 10.4, CCSD(T) 9.1 (on 188). Between like-charged cases that differ only in the ion or the ligand, the 2741 changes were off by 121% of their measured mean size, and 93% of the 1754 of a power of ten or more had the right sign. Within one oxidation state, the 2708 changes were off by 120% of their measured mean size, and 93% of the 1736 of a power of ten or more had the right sign. The check of ωB97M-V, whose marks were 2 powers of ten, 50% and 85%, was missed. For the 80 with a ligand that we class, like this one, as binding by three or more donors, the mean error was +16.8, with a standard deviation of 9.9. For the 22 with this case's charges, the mean error was +14.4, with a standard deviation of 6.3. For the 19 with this ion, the mean error was +18.2, with a standard deviation of 9.7. For the 6 with this ligand, the mean error was +14.2, with a standard deviation of 4.5.", "log₁₀ K of binding": {"ωB97M-V": 35.1, "PBE0-D3(BJ)": 36.9, "r²SCAN-D4": 37.2, "LC-ωPBE-D3(BJ)": 37.8}, "agreement": "The 4 methods agree in sign, and span 2.7, or 8% of ωB97M-V's value. They share the structures and the model of the water, whose errors aren't in that spread.", "in_another_continuum": {"ωB97M-V in C-PCM": 50.5}}], "free_energy's_parts_kJ_per_mol": {"ωB97M-V energy in a vacuum": -2418.6, "ωB97M-V SMD solvation": 2252.5, "B3LYP-D4 nuclear motion, with spin and symmetry": -34.0, "total with no outer waters": -200.2, "ωB97M-V change to the model with outer waters": 94.3, "total with 12 outer waters": -105.8}, "species": [{"species": "[Fe(H₂O)₆]³⁺", "spin": "sextet", "spins_tried": ["sextet"], "ωB97M-V_⟨S²⟩": 8.754, "coordination_number": 6, "shape": "octahedral", "bonds_to_the_centre": [{"donor": "H₂O", "B3LYP-D4_lengths_Å": [2.031, 2.032, 2.033, 2.034, 2.035, 2.036], "ωB97M-V_bond_orders": [0.27, 0.26, 0.27, 0.27, 0.27, 0.27]}], "ωB97M-V_charges_e": {"Fe": 2.03, "H₂O, on average": 0.16}, "ωB97M-V_spin_on_the_centre": 4.42, "most_positive_proton": {"on": "O", "ωB97M-V_charge_e": 0.46, "B3LYP-D4_bond_length_Å": 0.974}, "ωB97M-V_levels_eV": {"highest filled": -12.939, "lowest empty": -2.692}, "ωB97M-V_dipole_D": 3.85, "ωB97M-V_SMD_solvation_energy_kJ_per_mol": -1959.8, "B3LYP-D4_zero_point_energy_kJ_per_mol": 389.2, "symmetry_number": 24, "searched": {"relaxations by the learned potential": 264, "constitutions ranked by DFT": 7, "forms that DFT began to relax": 4}, "its_clusters_with_outer_waters": [{"hydrogen_bonds_given_to_the_outer_waters": 12, "hydrogen_bonds_taken_from_them": 2, "ωB97M-V_charge_on_them_e": 1.03, "B3LYP-D4_bonds_to_the_centre_Å": {"H₂O": [2.023, 2.024, 2.038, 2.044, 2.055, 2.057]}, "ωB97M-V_chemical_potential_less_that_with_no_outer_waters_kJ_per_mol": -102.1}, {"hydrogen_bonds_given_to_the_outer_waters": 12, "hydrogen_bonds_taken_from_them": 1, "ωB97M-V_charge_on_them_e": 1.04, "B3LYP-D4_bonds_to_the_centre_Å": {"H₂O": [2.01, 2.022, 2.025, 2.03, 2.066, 2.083]}, "ωB97M-V_chemical_potential_less_that_with_no_outer_waters_kJ_per_mol": -101.3}, {"hydrogen_bonds_given_to_the_outer_waters": 12, "hydrogen_bonds_taken_from_them": 1, "ωB97M-V_charge_on_them_e": 1.06, "B3LYP-D4_bonds_to_the_centre_Å": {"H₂O": [2.021, 2.022, 2.025, 2.046, 2.066, 2.074]}, "ωB97M-V_chemical_potential_less_that_with_no_outer_waters_kJ_per_mol": -102.6}]}, {"species": "C₄H₅NO₄²⁻", "spin": "singlet", "most_positive_proton": {"on": "N", "ωB97M-V_charge_e": 0.285, "B3LYP-D4_bond_length_Å": 1.02}, "ωB97M-V_most_negative_donor's_charge_e": -0.79, "ωB97M-V_levels_eV": {"highest filled": -8.408, "lowest empty": 1.135}, "ωB97M-V_dipole_D": 6.01, "ωB97M-V_SMD_solvation_energy_kJ_per_mol": -835.2, "B3LYP-D4_zero_point_energy_kJ_per_mol": 255.0, "symmetry_number": 1, "searched": {"relaxations by the learned potential": 220, "constitutions ranked by DFT": 1, "forms that DFT began to relax": 4}, "its_clusters_with_outer_waters": [{"hydrogen_bonds_given_to_the_outer_waters": 0, "hydrogen_bonds_taken_from_them": 10, "ωB97M-V_charge_on_them_e": -0.75, "ωB97M-V_chemical_potential_less_that_with_no_outer_waters_kJ_per_mol": -25.4}, {"hydrogen_bonds_given_to_the_outer_waters": 0, "hydrogen_bonds_taken_from_them": 9, "ωB97M-V_charge_on_them_e": -0.73, "ωB97M-V_chemical_potential_less_that_with_no_outer_waters_kJ_per_mol": -24.5}, {"hydrogen_bonds_given_to_the_outer_waters": 0, "hydrogen_bonds_taken_from_them": 10, "ωB97M-V_charge_on_them_e": -0.74, "ωB97M-V_chemical_potential_less_that_with_no_outer_waters_kJ_per_mol": -27.9}]}, {"species": "[Fe(C₄H₅NO₄)(H₂O)₃]⁺", "spin": "sextet", "spins_tried": ["sextet"], "ωB97M-V_⟨S²⟩": 8.756, "coordination_number": 6, "shape": "distorted octahedral", "opposite_each_other": ["H₂O and H₂O", "H₂O and amine N of C₄H₅NO₄", "carboxyl O of C₄H₅NO₄ and carboxyl O of C₄H₅NO₄"], "bonds_to_the_centre": [{"donor": "carboxyl O of C₄H₅NO₄", "B3LYP-D4_lengths_Å": [1.955, 1.956], "ωB97M-V_bond_orders": [0.38, 0.38]}, {"donor": "amine N of C₄H₅NO₄", "B3LYP-D4_lengths_Å": [2.175], "ωB97M-V_bond_orders": [0.27]}, {"donor": "H₂O", "B3LYP-D4_lengths_Å": [2.08, 2.089, 2.094], "ωB97M-V_bond_orders": [0.22, 0.2, 0.22]}], "ωB97M-V_charges_e": {"Fe": 1.9, "C₄H₅NO₄": -1.29, "H₂O, on average": 0.13}, "ωB97M-V_spin_on_the_centre": 4.3, "most_positive_proton": {"on": "O", "ωB97M-V_charge_e": 0.451, "B3LYP-D4_bond_length_Å": 0.973}, "ωB97M-V_levels_eV": {"highest filled": -10.082, "lowest empty": -1.511}, "ωB97M-V_dipole_D": 10.63, "ωB97M-V_SMD_solvation_energy_kJ_per_mol": -450.2, "B3LYP-D4_zero_point_energy_kJ_per_mol": 461.0, "symmetry_number": 2, "searched": {"relaxations by the learned potential": 792, "constitutions ranked by DFT": 96, "forms that DFT began to relax": 19}, "other_forms": [{"form": "[Fe(C₄H₅NO₄)(H₂O)₃]⁺", "spin": "sextet", "shape": "octahedral", "donors": {"amine N of C₄H₅NO₄": 1, "carboxyl O of C₄H₅NO₄": 2, "H₂O": 3}, "free_energy_above_it_with_no_outer_waters_kJ_per_mol": {"ωB97M-V": -0.3, "PBE0-D3(BJ)": 0.3, "r²SCAN-D4": 1.6, "LC-ωPBE-D3(BJ)": 0.6}}, {"form": "[Fe(C₄H₅NO₄)(H₂O)₄]⁺", "spin": "sextet", "shape": "capped trigonal prismatic", "donors": {"amine N of C₄H₅NO₄": 1, "carboxyl O of C₄H₅NO₄": 2, "H₂O": 4}, "free_energy_above_it_with_no_outer_waters_kJ_per_mol": {"ωB97M-V": 23.0, "PBE0-D3(BJ)": 28.1, "r²SCAN-D4": 18.3, "LC-ωPBE-D3(BJ)": 32.1}}, {"form": "[Fe(C₄H₆NO₄)(OH)(H₂O)₂]⁺", "spin": "sextet", "shape": "octahedral", "donors": {"amine N of C₄H₆NO₄": 1, "carboxyl O of C₄H₆NO₄": 2, "OH": 1, "H₂O": 2}, "the_ligands'_movable_protons_are_on": {"carboxyl O": 1}, "free_energy_above_it_with_no_outer_waters_kJ_per_mol": {"ωB97M-V": 18.2, "PBE0-D3(BJ)": 22.3, "r²SCAN-D4": 20.6, "LC-ωPBE-D3(BJ)": 19.6}}], "B3LYP-D4_harmonic_wavenumbers_cm⁻¹": "60 64 73 76 112 117 122 138 156 176 184 191 208 220 260 294 312 326 338 345 369 381 401 420 426 490 546 608 612 616 617 630 726 728 921 923 953 961 1033 1091 1152 1204 1296 1304 1321 1326 1363 1411 1433 1469 1566 1568 1571 1680 1691 3072 3073 3134 3134 3481 3724 3728 3733 3803 3809 3811", "B3LYP-D4_atoms_Å": "Fe 0.000 0.000 0.000; N 2.043 0.055 0.744; C 2.053 -0.471 2.113; C 0.895 -1.452 2.295; O -0.053 -1.359 1.404; O 0.865 -2.237 3.238; C 2.587 1.397 0.508; C 1.895 2.026 -0.700; O 0.760 1.476 -1.034; O 2.372 2.998 -1.278; H 2.513 -0.611 0.124; H 1.892 0.355 2.822; H 3.005 -0.961 2.369; H 2.365 2.037 1.376; H 3.676 1.390 0.357; O -0.686 1.398 1.399; O 0.465 -1.398 -1.468; O -1.961 -0.084 -0.714; H -0.958 2.272 1.070; H -1.359 1.117 2.041; H 0.445 -1.106 -2.396; H 0.016 -2.260 -1.436; H -2.554 0.666 -0.538; H -2.114 -0.355 -1.636", "its_clusters_with_outer_waters": [{"hydrogen_bonds_given_to_the_outer_waters": 7, "hydrogen_bonds_taken_from_them": 4, "ωB97M-V_charge_on_them_e": 0.36, "B3LYP-D4_bonds_to_the_centre_Å": {"carboxyl O of C₄H₅NO₄": [1.991, 1.992], "amine N of C₄H₅NO₄": [2.176], "H₂O": [2.031, 2.033, 2.077]}, "ωB97M-V_chemical_potential_less_that_with_no_outer_waters_kJ_per_mol": -60.7}], "the_first_cluster's_B3LYP-D4_atoms_Å": "Fe 0.000 0.000 0.000; N 2.050 -0.275 0.675; C 2.052 -0.520 2.120; C 0.693 -1.034 2.585; O -0.276 -0.938 1.734; O 0.545 -1.472 3.732; C 2.848 0.849 0.175; C 2.255 1.360 -1.132; O 1.048 0.969 -1.390; O 2.885 2.133 -1.860; H 2.354 -1.119 0.164; H 2.231 0.424 2.657; H 2.835 -1.230 2.425; H 2.805 1.683 0.891; H 3.905 0.585 0.024; O -0.106 1.778 1.069; O -0.001 -1.783 -0.977; O -1.839 0.473 -0.722; H -0.308 2.562 0.483; H -0.762 1.774 1.816; H 0.452 -1.858 -1.861; H -0.894 -2.244 -1.042; H -2.592 0.629 -0.085; H -2.184 0.032 -1.546; O 0.087 2.720 -5.242; H 0.375 3.210 -4.434; H -0.772 3.105 -5.477; O -2.418 -2.816 -1.097; H -2.726 -2.484 -0.217; H -2.727 -2.165 -1.756; O -1.997 -0.632 4.484; H -1.126 -1.041 4.268; H -2.641 -1.171 3.998; O -0.087 0.363 -3.845; H -0.066 1.136 -4.460; H 0.283 0.712 -3.004; O -3.694 0.797 1.141; H -3.190 1.237 1.871; H -4.506 1.308 1.010; O -0.617 3.830 -0.567; H -0.068 3.830 -1.387; H -1.531 3.755 -0.881; O 3.311 -2.063 -1.288; H 2.689 -2.012 -2.044; H 3.403 -3.011 -1.111; O -2.488 -0.663 -3.041; H -1.658 -0.305 -3.453; H -3.221 -0.246 -3.518; O -2.942 -1.910 1.472; H -2.018 -1.675 1.695; H -3.380 -1.038 1.386; O 1.320 -1.887 -3.308; H 0.889 -1.106 -3.734; H 1.134 -2.647 -3.881; O -1.958 1.662 3.034; H -2.088 2.425 3.617; H -1.944 0.859 3.622; O 0.973 3.853 -2.869; H 1.720 3.261 -2.606; H 1.369 4.731 -2.979"}], "notes_on_the_results": {"doubts": ["C₄H₅NO₄²⁻: In a cluster with outer waters: It has an imaginary wavenumber of 103i cm⁻¹, which was counted as real, so it may not be a minimum."]}, "run_times": ["a search by a learned potential (OrbMol-v2, with a cheap continuum), with single points by B3LYP-D4 in C-PCM water in PySCF, 2 runs (3 to 22 atoms): 18 to 140 s each on 8 vCPUs (AMD EPYC, Intel Xeon).", "relaxation of the likeliest forms by B3LYP-D4 in C-PCM water, in PySCF, 2 runs (14 to 22 atoms): 121 to 554 s each on 8 vCPUs (AMD EPYC).", "a search by a learned potential (OrbMol-v2, with a cheap continuum), with single points and forces by B3LYP-D4 in C-PCM water in PySCF (22 atoms): 166 s on 8 vCPUs (AMD EPYC).", "relaxation of the likeliest forms by B3LYP-D4 in C-PCM water, in PySCF (3 atoms): 17 s on 4 vCPUs (AMD EPYC).", "vibrations by B3LYP-D4 in C-PCM water, in PySCF, 2 runs (3 to 14 atoms): 5 to 502 s each on 4 vCPUs (AMD EPYC, Intel Xeon).", "def2-TZVPD single points in PySCF, in four functionals in SMD water, and in ωB97M-V also in C-PCM and a vacuum, 10 runs (3 to 24 atoms): 11 to 1,606 s each on 4 vCPUs (AMD EPYC, Intel Xeon).", "vibrations by B3LYP-D4 in C-PCM water, in PySCF, 4 runs (19 to 24 atoms): 302 to 1,677 s each on 16 vCPUs (AMD EPYC, Intel Xeon).", "a search of outer waters by a learned potential (OrbMol-v2, with a cheap continuum), 8 runs (50 to 60 atoms): 646 to 1,435 s each on 32 vCPUs (AMD EPYC, Intel Xeon).", "relaxation with outer waters by B3LYP-D4 in C-PCM water, in PySCF, 6 runs (50 to 55 atoms): 590 to 1,444 s each on 16 vCPUs (AMD EPYC, Intel Xeon).", "def2-TZVPD single points in PySCF, in three functionals in SMD water, 6 runs (50 to 55 atoms): 901 to 1,897 s each on 16 vCPUs (AMD EPYC).", "vibrations with outer waters by B3LYP-D4 in C-PCM water, in PySCF, 25 runs (50 to 60 atoms): 1,237 to 2,737 s each on 32 vCPUs (AMD EPYC, Intel Xeon).", "a search by a learned potential (OrbMol-v2, with a cheap continuum), with single points by B3LYP-D4 in C-PCM water in PySCF (14 atoms): 112 s on 16 vCPUs (AMD EPYC).", "a search by a learned potential (OrbMol-v2, with a cheap continuum), with single points and forces by B3LYP-D4 in C-PCM water in PySCF, 2 runs (30 atoms): 852 to 1,985 s each on 16 vCPUs (AMD EPYC, Intel Xeon).", "relaxation of the likeliest forms by B3LYP-D4 in C-PCM water, in PySCF, 4 runs (24 to 30 atoms): 243 to 1,489 s each on 16 vCPUs (AMD EPYC, Intel Xeon).", "a search by a learned potential (OrbMol-v2, with a cheap continuum and a closed-shell stand-in for the centre), with single points and forces by B3LYP-D4 in C-PCM water in PySCF (30 atoms): 1,050 s on 16 vCPUs (AMD EPYC).", "def2-TZVPD single points in PySCF, in four functionals in SMD water, and in ωB97M-V also in C-PCM and a vacuum, 7 runs (27 to 30 atoms): 992 to 1,680 s each on 8 vCPUs (AMD EPYC).", "vibrations by B3LYP-D4 in C-PCM water, in PySCF (27 atoms): 941 s on 32 vCPUs (AMD EPYC).", "relaxation with outer waters by B3LYP-D4 in C-PCM water, in PySCF, 2 runs (60 atoms): 1,367 to 1,647 s each on 32 vCPUs (AMD EPYC, Intel Xeon).", "def2-TZVPD single points in PySCF, in three functionals in SMD water, 2 runs (60 atoms): 1,636 to 1,986 s each on 32 vCPUs (AMD EPYC, Intel Xeon)."]}